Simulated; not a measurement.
{"material": "amorphous Si₇₈Zr₂₂ oxynitride with 29% N", "nominal_atomic_percent": {"N": 18.44, "O": 45.15, "Si": 28.4, "Zr": 8.01}, "how_its_cells_were_made": "The learned potential PET-MAD-S 1.6 cooled 6 melts of about 98 atoms (starting temperature 3600 to 4500 K) at 79 to 98 K/ps, with its pressure corrected to DFT's, to 45% of their starting temperature, and then to 300 K in a few ps. VASP, in r²SCAN+rVV10 without spin, then relaxed each glass's atoms and volume at 0 K. Springs kept the hot anions from pairing. So fast a quench leaves more disorder than a real glass has, and the composition may really crystallise or unmix.", "cells": 6, "density": {"method": "The volume that VASP's r²SCAN+rVV10 gave after the learned potential's quench.", "known_error": "It was 4% from the measured density (root mean square) in 45 oxide glasses and dense films.", "g_per_cm3": 3.24}, "thermal_conductivity": {"method": "Calculated by the harmonic theory of Allen and Feldman, in r²SCAN+rVV10 without spin, by our plane-wave PAW DFT code. That relaxed each cell's atoms again at its volume, to 0.003 eV/Å, and found its force constants by perturbation theory, at 500 eV and Γ. They were interpolated to 4×4×4 wavevectors, with the long-ranged forces of the Born charges. A mode's diffusivity sums its couplings to the others by the heat flux, and we gave that sum's delta function a Gaussian's standard deviation of 1.5 to 1.6 meV, which is four spacings of the lower half of the modes. The modes have Bose–Einstein statistics, and the structure is frozen at every temperature. Anharmonicity, the long free paths of sound waves, any electrons' heat and a film's interfaces are left out.", "known_error": "It usually reads low, and it failed its check on films. For about 55 bulk oxide glasses at room temperature, it gave a median 0.8 of the measured value, and 0.65 to 1.1 for eight in ten. About a quarter of those were measured as diffusivities, which we multiplied by our own heat capacities. For 19 oxide and nitride films the median was 0.8 too, but that range was 0.5 to 1.6, and it predicted the changes between one laboratory's films no better than assuming none. In–Zn and In–Ga–Zn oxides read 0.45 to 0.75, and no oxide of Hf or Zr could be checked. Other temperatures are nearly unchecked, and the cold values can be much lower still, as Si₃N₄'s was at 100 K.", "numerical_tests": "In tests on three to fourteen oxide cells each, other k-points, a higher cutoff or HSE06 moved the value at 300 K by under 2%. Twice the atoms moved Al₂O₃'s by 2%, and SiO₂'s by −1 ± 8%. VASP's force constants, with our own sum, agreed within 3% in two cells.", "cautions": ["Some of these results are doubtful; see the notes after them."], "at_300_k_w_per_m_k": 0.88, "its_standard_error_over_the_cells": 0.02, "by_cell_at_300_k_w_per_m_k": {"1": 0.809, "2": 0.859, "3": 0.886, "4": 0.933, "5": 0.837, "6": 0.959}, "thermal_diffusivity_at_300_k_mm2_per_s": 0.445, "by_temperature_w_per_m_k": {"100 K": 0.407, "150 K": 0.583, "200 K": 0.712, "250 K": 0.807, "300 K": 0.88, "400 K": 0.981, "500 K": 1.04, "600 K": 1.09}, "notes_on_the_results": {"cautions": ["In cell 2, some interpolated modes away from Γ are imaginary, and are left out.", "In cell 4, halving or doubling the Gaussian changes the value at 100 K by 10%."]}}, "minimum_thermal_conductivity": {"method": "Cahill and Pohl's formula, for comparison, with the speeds of sound from Voigt's averages of VASP's r²SCAN+rVV10 elastic constants. For those a learned potential proposed how the ions follow a strain.", "known_error": "For about 75 oxides and nitrides, the value at 300 K was a median 1.0 times the measured one, and 0.7 to 1.6 for eight in ten. Such cells' Young's moduli average about a fifth under the measured ones, so the speeds are probably a tenth low.", "longitudinal_and_transverse_speeds_km_per_s": [6.85, 3.87], "at_300_k_w_per_m_k": 1.2, "at_high_temperature_w_per_m_k": 1.5}, "thermodynamics": {"method": "Our harmonic sums over the same r²SCAN+rVV10 modes of our DFT code, at constant volume.", "known_error": "They weren't checked against measurements. They leave out anharmonicity, expansion, the glass transition and the configurational entropy.", "heat_capacity_j_per_g_k": {"100 K": 0.203, "150 K": 0.332, "200 K": 0.442, "250 K": 0.534, "300 K": 0.61, "400 K": 0.723, "500 K": 0.797, "600 K": 0.846}, "vibrational_entropy_at_300_k_j_per_k_and_mole_of_atoms": 13.8, "zero_point_energy_mev_per_atom": 98.5}, "vibrations": {"method": "Our sums over the same harmonic r²SCAN+rVV10 modes and Allen–Feldman diffusivities of our DFT code, with the cells pooled. A participation ratio is 1 where all atoms share a mode's energy equally.", "known_error": "They weren't checked against measurements. In four cells of various glasses, VASP's wavenumbers agreed within about 5 cm⁻¹ (root mean square). So small a cell describes the lowest band poorly, and overstates a localised mode's participation ratio.", "columns": ["per cent of the modes", "their mean diffusivity in mm²/s", "per cent of the conductivity at 300 K", "their mean participation ratio at Γ", "per cent of the infrared intensity at Γ, by the Born charges of every cell"], "by_wavenumber_per_cm": {"0 to 100": [4.2, 0.981, 14.8, 0.25, 0.3], "100 to 200": [12.2, 0.62, 26.4, 0.38, 1.5], "200 to 300": [13.5, 0.474, 20.9, 0.43, 2.9], "300 to 400": [12.9, 0.395, 14.9, 0.45, 5.8], "400 to 500": [11.5, 0.34, 9.9, 0.44, 8.6], "500 to 600": [8.4, 0.27, 4.8, 0.35, 7.7], "600 to 700": [6.5, 0.233, 2.6, 0.28, 6.5], "700 to 800": [6.4, 0.21, 1.9, 0.25, 10.2], "800 to 900": [6.3, 0.181, 1.2, 0.19, 16.4], "900 to 1000": [7.2, 0.209, 1.2, 0.19, 20.5], "1000 to 1100": [6.7, 0.25, 1.0, 0.19, 12.6], "1100 to 1200": [3.4, 0.226, 0.4, 0.1, 5.3], "1200 to 1300": [0.8, 0.126, 0.0, 0.03, 1.9]}}, "dielectric_response": {"method": "Perturbation theory in r²SCAN+rVV10 by our DFT code, on a shifted 2×2×2 mesh, with the ions' part from the harmonic modes at Γ. One soft mode can dominate that part in a cell, so these are medians over every cell.", "known_error": "These weren't themselves checked against measurements. In 356 oxide cells both constants were a median 2% above those of a method in VASP, whose static constant erred by about 25% against measured oxides. That one was 1.6 to 1.8 times too high for five of nine films with much La or Zr, and only 0.4 to 0.6 of the four highest measured constants, those of Nb₂O₅, SrTa₂O₆, LaLuO₃ and a bismuth borate.", "electronic_dielectric_constant": 3.28, "static_dielectric_constant": 8.55, "mean_born_charges_e": {"N": -2.28, "O": -1.98, "Si": 3.34, "Zr": 4.56}}, "run_times": ["r²SCAN+rVV10 relaxation, perturbation theory with a field and Allen–Feldman sums in our DFT code, 6 runs (96 to 99 atoms): 378 to 438 s each on 16 vCPUs (AMD EPYC)."]}